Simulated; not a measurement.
{"formula": "Li2Sr6Cr2ON8", "space_group": "P-1", "property": "refractive index and optical absorption", "method": {"name": "r²SCAN by independent particles, moved to HSE06's gap, without excitons, local fields, phonons or spin–orbit coupling", "program": "dft", "known_error": "In our tests on 54 crystals with direct gaps over 1.2 eV, it missed the refractive index measured below the gap by 3% on average, while Abbe numbers were about a quarter too high, and absorption near the edge was often only half the measured."}, "notes": ["The chromate ion also absorbs light below this gap, by an excitation within the ion, so the gap is no edge of absorption. The onsets and the Abbe number are then too high, and the index too low.", "The onsets share the error of HSE06's gap. We have no test on chromates, and in our tests on 35 oxides of other early transition metals with wide gaps, HSE06 lay 1.0 eV above the measured edge of absorption on average.", "Coordinates of k are in the reciprocal axes of the conventional cell.", "The remaining notes are on the crystal's structure and ground state.", "The gap in r²SCAN is typically 20 to 30% too narrow, by our tests."], "structure": {"cell": {"a": 6.146, "b": 6.823, "c": 7.523, "alpha": 82.3, "beta": 75.16, "gamma": 70.02}, "sites": [["Li", "2i", 0.2746, 0.9906, 0.0912], ["Sr", "2i", 0.2008, 0.6886, 0.4665], ["Sr", "2i", 0.206, 0.6357, 0.929], ["Sr", "2i", 0.299, 0.1197, 0.6986], ["Cr", "2i", 0.2878, 0.2875, 0.2505], ["O", "1a", 0, 0, 0], ["N", "2i", 0.0348, 0.5096, 0.2656], ["N", "2i", 0.214, 0.0696, 0.3562], ["N", "2i", 0.4217, 0.2444, 0.0208], ["N", "2i", 0.4859, 0.3191, 0.3647]], "relaxed_in": "r²SCAN", "starting_structure": "a measured one from the Crystallography Open Database"}, "values": {"refractive_index_at_long_wavelengths": 2.35, "electronic_permittivity": 5.52, "refractive_index_at_589_nm": 2.53, "refractive_index_at_589_nm_by_polarisation": {"at 44° from c": 2.5, "at 38° from b": 2.51, "at 53° from b": 2.57}, "birefringence_at_long_wavelengths": 0.045, "birefringence_at_589_nm": 0.068, "abbe_number": 8.0, "onset_of_direct_absorption_at_1_per_μm_eV": 2.81, "onset_above_band_gap_eV": 0.04, "onset_of_direct_absorption_at_10_per_μm_eV": 3.1, "direct_absorption_at_589_nm_per_μm": 0, "efficiency_of_an_ideal_solar_cell_0.5_μm_thick_by_direct_absorption_percent": 6.8}, "ground_state": {"method": "r²SCAN", "program": "dft", "energy_above_hull_meV_per_atom": 0, "magnetic_order": "none"}, "notes_on_the_results": {"notes": ["Every transition is moved up by 0.76 eV, which makes the least direct gap 2.80 eV, as in HSE06. The band gap in HSE06 is 2.76 eV, and without phonons nothing is absorbed between the two.", "The transition across r²SCAN's least direct gap, at a point near k = (0.4, 0.41, 0.03), is weak: its Kane energy 2|p|²/m is 0.35 eV, as a mean over polarisations. The first transition at that point whose mean Kane energy is 1 eV or more lies 2.92 eV higher.", "Some polarisation reaches 1 per μm at 2.80 eV, and at 2.99 eV all of them do, a spread of 0.19 eV. The first polarisation lies at 55° from b and the last at 36° from c, 80° apart.", "Up to 10 eV, the mean ε₂, smoothed, has peaks of 5.4 at 3.6 eV and 7.6 at 6.4 eV.", "Sunlight (AM1.5G) offers 3.4 mA/cm² above the band gap of 2.76 eV, of which a film 500 nm thick on a mirror, with no reflection at its front, absorbs 3.0. With only the radiative loss of a perfect absorber with that gap, a film's efficiency would be 6.8%."]}, "run_times": {"this_property": ["HSE06 single point with band energies (19 atoms, 36 k-points, bands at 9 k-points): 33 s on 16 vCPUs (AMD EPYC).", "r²SCAN single point with independent-particle optics, 2 runs (19 atoms, 60 k-points): 13 s (1 k-point for the optics, 68 empty bands) and 3.6 min (100 empty bands) on 16 vCPUs (AMD EPYC).", "Together these used 70 vCPU-minutes."]}}